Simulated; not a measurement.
{"material": "amorphous In₀.₆Ga₀.₄O₁.₅ on GaN", "family": "amorphous insulators on GaN and silicon carbide", "design": {"channel": "GaN", "host": "In", "guest": "Ga", "share": 0.4, "nitrogen": 0}, "what": "band alignment of amorphous In₀.₆Ga₀.₄O₁.₅ on GaN(0001)", "method": "The line-up is the mean of 10 stacks in r²SCAN, and the insulator's edges are the median of 6 vibrating cells in dielectric-dependent PBE0. All were quenched with the learned potential PET-MAD. The channel's edges are HSE06's, with spin–orbit coupling. The code is our DFT code, but for the channel's lattice and spin–orbit shift and the permittivity, which are VASP's. The interfaces are abrupt, with no interlayer. A stack has a gap if r²SCAN gives it over 0.3 eV at its one k-point. The others are averaged in, and the barriers are unsound if they are the majority. The optical permittivity is from r²SCAN in VASP.", "check_against_measurements": {"summary": "Barriers for holes were compared with 18 photoemission values from three groups, mostly of simple oxides on GaN. A change of insulator within one group's values was 0.63 eV off, against 1.03 eV for predicting no change, but among the metal oxides alone it was hardly better than predicting no change. Barriers for electrons failed the same check (1.6 eV off, no better than no change), and oxynitrides, the interface's own dipole and the other properties are unchecked.", "properties": {"barrier for holes": {"bar": "missed, with an error in a change of 0.63 eV, where 0.5 was allowed and predicting no change gives 1.03", "least_change_taken_as_resolved": "0.65 eV"}}, "failed": {"barrier for electrons": "an error in a change of 1.63 eV, against a bar of 0.50 and 1.60 for predicting no change"}}, "known_limit": "Against 12 measured cases on GaN and SiC, ten of this method's conduction edges were within about 0.8 eV, as often high as low. MgO's was about 3 eV too low, and that of an oxide of Al and Ti 1.5 eV too high. So a change in the barrier for electrons between insulators was no better than predicting none.", "caveats": ["By our own rule, a cell is partly crystallised if its cations' strongest Bragg peak is over half a perfect crystal's. Glassy ones have 0.15 to 0.4 of it, and some lie between.", "The hybrid's gaps of these glasses can miss those of real films by about 2 eV either way. Silica's is 9.9 eV against a measured 8.9 (Afanas'ev and Stesmans, 2000), and MgO's barriers on GaN are 2.3 eV for holes and 0.1 for electrons, against a measured 1.2 and 2.8 (Supardan and colleagues, 2019)."], "percent_of_stacks_with_a_gap": 100.0, "channel_gap_ev": 3.154, "values": {"electron_barrier_ev": -1.143, "hole_barrier_ev": 1.158, "insulator_gap_ev": 3.169, "density_g_cm3": 6.088, "optical_permittivity": 4.07}, "standard_errors_of_sampling": {"electron_barrier_ev": 0.084, "hole_barrier_ev": 0.09, "insulator_gap_ev": 0.053, "density_g_cm3": 0.058, "optical_permittivity": 0.033}, "partly_crystallised_but_counted_with_the_rest": {"stacks": "0 of 10", "cells_of_the_glass": "0 of 6"}, "definitions": "The barrier for holes is the channel's valence edge less the insulator's, and that for electrons is the insulator's conduction edge less the channel's. By our own rule, the glass's valence edge passes over one filled level for every 20 anions, which in oxides usually puts it 0.2 to 0.7 eV under the highest, and with nitrogen can put it further. Its conduction edge passes over up to as many empty levels that are spread over fewer than ten atoms.", "run_times": ["r²SCAN and HSE06 on the channel's crystal in our DFT code (4 atoms): 11 s on 16 vCPUs (Intel Xeon).", "melt, quench and vibrations of the glass with PET-MAD, 6 runs (120 atoms): 2,836 to 3,031 s each on 4 vCPUs (AMD EPYC).", "r²SCAN relaxation of the glass in our DFT code, 6 runs (120 atoms): 208 to 765 s each on 16 vCPUs (Intel Xeon).", "levels of the glass in our DFT code, once with HSE06 and twice with dielectric-dependent PBE0, 6 runs (120 atoms): 506 to 1,258 s each on 16 vCPUs (Intel Xeon).", "melt and quench of the insulator on the channel with PET-MAD, 10 runs (302 atoms): 1,080 to 1,969 s each on 16 vCPUs (AMD EPYC).", "r²SCAN relaxation of the stack in our DFT code, 10 runs (392 atoms): 511 to 1,556 s each on 16 vCPUs (Intel Xeon)."]}